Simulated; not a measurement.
{"formula": "Li4Ni7O14", "space_group": "P-1", "property": "Bader charges", "method": {"name": "r²SCAN+U (U = 2.4 eV on Ni), with Bader's analysis of the density", "program": "our DFT code", "known_error": "In our tests on over 100 crystals, our DFT code's and VASP's mean charges of an element differed by 0.01 e in the median, and by about 0.3 e at most, in perchlorates, where our DFT code's match a calculation with all the electrons."}, "notes": ["Sites are numbered by element in the order of the structure's list, and are given only where an element's atoms differ by 0.05 e or more.", "A Bader charge is not an oxidation state: in a salt it's usually smaller, and in an alloy it also counts how the atoms share the space.", "Our own script averages the atoms' charges, and gives any maximum of the density on a bond between two like atoms of a non-metal or metalloid to those atoms.", "The remaining notes are on the crystal's structure and ground state.", "In our tests on oxides, the gap in r²SCAN with a U missed measured ones by 0.5 eV on average, and was about as often too wide as too narrow.", "r²SCAN+U can choose the wrong magnetic order, or give one to a crystal that really has none."], "caution": "The crystal's structure or ground state is in some doubt; see the notes after the results.", "structure": {"cell": {"a": 4.888, "b": 6.388, "c": 7.582, "alpha": 87.72, "beta": 79.53, "gamma": 83.7}, "sites": [["Li", "2i", 0.0746, 0.8572, 0.3598], ["Li", "2i", 0.2225, 0.5753, 0.0746], ["Ni", "1a", 0, 0, 0], ["Ni", "2i", 0.1386, 0.7118, 0.7201], ["Ni", "2i", 0.288, 0.4242, 0.4311], ["Ni", "2i", 0.4312, 0.1384, 0.1435], ["O", "2i", 0.0128, 0.4558, 0.6743], ["O", "2i", 0.0878, 0.266, 0.054], ["O", "2i", 0.1651, 0.1681, 0.3775], ["O", "2i", 0.2236, 0.9775, 0.7723], ["O", "2i", 0.3079, 0.8857, 0.0958], ["O", "2i", 0.3725, 0.6884, 0.4945], ["O", "2i", 0.4504, 0.6062, 0.8209]], "relaxed_in": "r²SCAN+U (U = 2.4 eV on Ni)", "starting_structure": "a calculated one from the Materials Project"}, "values": {"mean_charges_e": {"Li": 0.91, "Ni": 1.49, "O": -1.0}, "charges_of_unlike_sites_e": {"Ni1": 1.52, "Ni2": 1.53, "Ni3": 1.45, "Ni4": 1.46, "O1": -1.05, "O2": -0.99, "O3": -1.03, "O4": -0.92, "O5": -1.03, "O6": -0.96, "O7": -1.04}, "mean_basin_volumes_Å3": {"Li": 3.0, "Ni": 7.1, "O": 12.1}}, "ground_state": {"method": "r²SCAN+U", "program": "our DFT code", "energy_above_hull_meV_per_atom": 39, "magnetic_order": "antiferromagnetic"}, "notes_on_the_results": {"notes": ["The remaining notes are on the crystal's structure and ground state.", "In rougher runs, whose k-points may differ, another magnetic order lies only 2.6 meV per magnetic atom above the one that is given, and has a gap in r²SCAN+U that is about 0.4 eV narrower."]}, "run_times": {"this_property": ["Our DFT code, r²SCAN+U single point with Bader charges (25 atoms, 168 k-points, spin-polarised): 2.3 min on 16 vCPUs (Intel Xeon)."]}}